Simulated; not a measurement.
{"formula": "SbSiTe3", "space_group": "R-3", "property": "point defect", "of": {"defect": "Br on Te's site"}, "method": {"name": "HSE06 supercell at one k-point, with the atoms held where r²SCAN+rVV10 left them after a search in PBEsol, and corrected for its size", "program": "VASP 6.6.1, with our DFT code for the band gap and the permittivities, our DFT code for the step to the valence-band top, and pydefect 0.10.1 for the correction", "known_error": "Twenty donors' levels were 0.13 eV from measured ones on average, but the eight deeper than 0.1 eV were 0.3 off and the worst 1.2. Any check of this hybrid's levels against measurement, here or in the notes, used r²SCAN's step from the supercell's highest filled level to the valence-band top. None was repeated with the hybrid's own step, which is used here. That step is calculated in our DFT code, and is taken to be the same in VASP."}, "notes": ["Charges from +1 to −1 were calculated, in a supercell of 50 atoms whose images lie 11.0 Å apart. There, at one mean-value k-point, away from Γ, VASP relaxed eight defect structures with PBEsol, and then, with r²SCAN+rVV10, the best at each charge that the defect held. A relaxation stops, often at its first step in the second functional, once it is predicted to gain under 4 meV more in the first or 8 meV in the second, and that gain is counted. One that runs out of steps may have up to 50 meV left. The size correction (after Kumagai and Oba) uses a static permittivity of 11 to 45 by axis.", "Only the nearest neighbours are listed, so longer bonds may be left out.", "The remaining notes are on the crystal's structure and ground state.", "Without spin–orbit coupling, a narrow gap in r²SCAN+rVV10 of a compound of Sb, Te, Hg or Tl can be too wide as well as too narrow.", "With spin–orbit coupling a gap in r²SCAN+rVV10 is usually too narrow, so it needn't be nearer the real one than the gap without."], "caution": "Some of these results are doubtful; see the notes after them.", "structure": {"cell": {"a": 7.204, "c": 21.642}, "sites": [["Sb", "6c", 0, 0, 0.1666], ["Si", "6c", 0, 0, 0.4468], ["Te", "18f", -0.0001, 0.3321, 0.5904]], "relaxed_in": "r²SCAN+rVV10", "starting_structure": "a calculated one from the Open Quantum Materials Database"}, "values": {"host_band_gap_eV": 0.92, "stable_charges": [1, -1], "further_charges_may_be_stable": true, "transition_levels": [{"charges": "+1/-1", "above_valence_band_eV": 0.77, "below_conduction_band_eV": 0.15}]}, "ground_state": {"method": "r²SCAN+rVV10", "program": "our DFT code", "energy_above_hull_meV_per_atom": 0, "magnetic_order": "none"}, "notes_on_the_results": {"notes": ["VASP then ran HSE06 on four of the defect's structures and on the perfect cell, with the atoms held. Those are the states that were stable in r²SCAN or might become so, and the hybrid hasn't tested any other charge. The valence-band top is the perfect cell's highest level, moved by HSE06's own step from its k-point to the true top, and the gap of 0.9 eV is HSE06's by our DFT code. These values leave out spin–orbit coupling, which narrows the ground state's gap by 0.22 eV. The step from the perfect cell's highest filled level to the valence-band top is 0.36 eV, by two HSE06 runs in our DFT code on r²SCAN+rVV10's structures: the perfect supercell at its one k-point, and the crystal's own cell on a k-mesh. Having only one k-point shifts that level, usually downwards through the exact exchange, and counting the step from it cancels that error.", "As the Fermi level rises through the gap, the defect's charge goes from +1 to −1. (+1/−1) lies 0.77 eV above the valence-band top and 0.15 eV below the conduction-band bottom. It takes more than one electron at once, but there the charge 0 lies 0.04 eV higher, so near that a negative U isn't shown.", "Counting from the valence-band top, the study from r²SCAN+rVV10's energies, in the same gap, has (+1/0) at 0.71 eV; (0/−1) unsettled at 0.82 eV. That study's energy at a charge of 0 isn't plain r²SCAN's, whose self-interaction tends to spread a carrier. The trapped electron's energy is taken from its orbital, as calculated in the same structure without that carrier. Not all of that study's levels are settled.", "At a charge of +1, it has 1 Si at 2.31 Å, where Te had 1 Si at 2.52 Å, and lies 0.3 Å off the site. At a charge of −1, it has 2 Sb at 2.85 to 3.00 Å and 1 Si at 2.97 Å, where Te had 1 Si at 2.52 Å and 1 Sb at 3.10 Å, and lies 0.7 Å off the site, and 2 Si atoms have moved 0.8 Å off their sites."]}, "run_times": {"this_property": ["Our DFT code, r²SCAN single point, 2 runs (10 atoms): 11 s (32 k-points) and 14 s (5×5×5 k-mesh) on 4 vCPUs (Intel Xeon).", "Our DFT code, r²SCAN single point with band energies, 5 runs (10 atoms): from 12 s (4×4×4 k-mesh, bands at 4 k-points) to 41 s (81 k-points, bands at 90 k-points) on 4 vCPUs (Intel Xeon), summing to 1.7 min.", "Our DFT code, HSE06 single point with band energies (10 atoms, 4×4×4 k-mesh, bands at 2 k-points): 79 s on 16 vCPUs (AMD EPYC).", "Our DFT code, r²SCAN DFPT Γ-point phonons, permittivity and Born charges with their ground state (10 atoms, 5×5×5 k-mesh, further k-points of its own for the field's response): 8.8 min on 4 vCPUs (Intel Xeon 6975P-C).", "pydefect, finite-size charge corrections, 20 runs: 2 to 5 s each on 4 vCPUs (AMD EPYC), summing to 47 s.", "Our DFT code, HSE06 single point of the perfect supercell for the step to the valence-band top (50 atoms, 1 k-point): 25 s on 16 vCPUs (Intel Xeon).", "Our DFT code, HSE06 single point with band edges for the step to the valence-band top (10 atoms, 100 k-points): 38 s on 16 vCPUs (Intel Xeon).", "Its runs, timed or not, include those on the perfect crystal, and the semilocal search for the defect's structures."]}}